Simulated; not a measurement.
{"formula": "LiCdWF8", "space_group": "I-4", "property": "refractive index and optical absorption", "method": {"name": "r²SCAN+U by independent particles, moved to HSE06's gap, without excitons, local fields, phonons or spin–orbit coupling", "program": "dft", "known_error": "We have no test on magnets, and in our tests on 54 other crystals with direct gaps over 1.2 eV, it missed the refractive index measured below the gap by 3% on average."}, "notes": ["In a magnet one shift for all transitions is crude, and those within an ion's own shell, which colour many such crystals, are missing. If p, d or f levels of W form a band edge, spin–orbit coupling mixes them, which can brighten a weak or forbidden transition, though not one that parity forbids, and can shrink the spread between polarisations.", "Spin–orbit coupling, which is left out, may change the gap and this spectrum.", "The onsets share the error of HSE06's gap. In our one test on a magnet of a 4d or 5d metal HSE06's gap was about 2 eV wider than the measured one, and in 44 magnetic insulators of 3d metals it missed by 0.7 eV on average.", "Coordinates of k are in the reciprocal axes of the conventional cell.", "The remaining notes are on the crystal's structure and ground state.", "The gap in r²SCAN+U may be too narrow, but a U on Mo or W can also open a gap in a crystal that is really a metal.", "The magnetic orders were compared without spin–orbit coupling, which is strong on W, and can change which is lowest.", "r²SCAN+U can choose the wrong magnetic order, or give one to a crystal that really has none.", "A U can give moments to a compound with one d electron that really has none, as it does the metal SrVO₃, and VO₂, whose ions really pair."], "caution": "The crystal's structure or ground state is in some doubt; see the notes after the results.", "structure": {"cell": {"a": 5.069, "c": 10.22}, "sites": [["Li", "2a", 0, 0, 0], ["Cd", "2c", 0, 0.5, 0.25], ["W", "2b", 0, 0, 0.5], ["F", "8g", 0.1416, 0.1922, 0.652], ["F", "8g", 0.189, 0.7144, 0.0698]], "relaxed_in": "r²SCAN+U (U = 3 eV on W)", "starting_structure": "a calculated one, made by putting other elements into a structure from the Materials Project or the Crystallography Open Database and relaxing it with the learned potential PET-OMat"}, "values": {"refractive_index_at_long_wavelengths": 1.63, "electronic_permittivity": 2.64, "refractive_index_at_589_nm": 1.64, "refractive_index_at_589_nm_by_polarisation": {"across c": 1.62, "along c": 1.68}, "birefringence_at_long_wavelengths": 0.057, "birefringence_at_589_nm": 0.061, "abbe_number": 50, "onset_of_direct_absorption_at_1_per_μm_eV": 4.85, "onset_above_band_gap_eV": 1.65, "onset_of_direct_absorption_at_10_per_μm_eV": 6.69, "direct_absorption_at_589_nm_per_μm": 0, "efficiency_of_an_ideal_solar_cell_0.5_μm_thick_by_direct_absorption_percent": 0.2}, "ground_state": {"method": "r²SCAN+U", "program": "dft", "energy_above_hull_meV_per_atom": 19, "magnetic_order": "ferromagnetic", "kind_of_order_is_decided_in_this_method": false}, "notes_on_the_results": {"notes": ["Every transition is moved up by 0.11 eV, which makes the least direct gap 3.47 eV, as in HSE06. The band gap in HSE06 is 3.20 eV, and without a phonon or the flip of a spin nothing is absorbed between the two.", "The transition across r²SCAN+U's least direct gap, at the zone-boundary point k = (0.5, 0.5, 0.5), is forbidden or nearly so: its Kane energy 2|p|²/m is under 0.01 eV. No transition at that point up to 3.0 eV higher has a mean Kane energy of 1 eV.", "Direct absorption that is under 1 per μm, but can still matter in a thick piece, begins at the least direct gap of 3.47 eV.", "Some polarisation reaches 1 per μm at 4.78 eV, and at 4.87 eV all of them do, a spread of 0.10 eV. By axis, it is first reached at 4.78 eV across c and 4.87 eV along c.", "Up to 10 eV, the mean ε₂, smoothed by 0.1 eV, has a peak of 3.3 at 8.5 eV.", "Sunlight (AM1.5G) offers 1.1 mA/cm² above the band gap of 3.20 eV, of which a film 500 nm thick on a mirror, with no reflection at its front, absorbs 0.1 by direct transitions. With only the radiative loss of a perfect absorber with that gap, a film's efficiency would be 0.2%.", "The remaining notes are on the crystal's structure and ground state.", "The magnetic order is undecided, since the lowest states are too close to rank with confidence.", "The gap depends on the order: in r²SCAN+U and on the same k-points, another state, with opposed spins and no net moment, has a gap that is 0.12 eV wider."]}, "run_times": {"this_property": ["HSE06 single point, 2 runs (11 atoms, 4×4×4 k-mesh, spin-polarised): 36 to 42 s each on 16 vCPUs (Intel Xeon).", "PBEsol+U single point, 2 runs (11 atoms, 16 k-points, spin-polarised): 7 to 8 s each on 4 vCPUs (Intel Xeon).", "PBEsol+U search for the lowest filling of the orbitals (11 atoms, 16 k-points, spin-polarised, light settings): 17 s on 4 vCPUs (Intel Xeon).", "r²SCAN+U single point with independent-particle optics (11 atoms, 288 k-points, 144-point k-mesh for the optics, 83 bands, k·p interpolation between the k-points, spin-polarised): 53 s on 4 vCPUs (AMD EPYC).", "r²SCAN+U single point with independent-particle optics (11 atoms, 288 k-points, 1 k-point for the optics, 22 empty bands, spin-polarised): 52 s on 4 vCPUs (AMD EPYC).", "Together these used 30 vCPU-minutes."]}}